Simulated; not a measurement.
{"formula": "Y2PtAu", "space_group": "P2_1/m", "property": "relaxed structure and formation energy", "method": {"name": "r²SCAN", "program": "dft", "known_error": "On alloys and other crystals with few anions or none in our tests, it missed measured formation enthalpies by 0.05 eV per atom and volumes by 1.5% on average. Its competing phases and elements may have used any of our builds. Put on one zero, their energies agreed within 0.13 meV per atom in nine of ten, but about one magnetic run in fifty ended in another state."}, "notes": ["A learned potential took the relaxation's first steps, and DFT finished it. No distortion of lower symmetry was looked for, except any that an order of spins or orbitals brings, so the crystal may be unstable against one.", "The values with spin–orbit coupling rest on a further run, with no atom moved. All the others leave it out.", "The hull is built from a list of measured and predicted phases of these elements, in the same method. Most of those were relaxed by a learned potential and then loosely by DFT, which in a few left the potential's cell as it was.", "In our tests the cohesive energies of 22 transition metals missed by 0.4 eV per atom on average, and a compound carries its elements' errors in proportion.", "The states at the Fermi level are averaged over about 0.1 eV.", "A label such as Y1 counts that element's sites, in the structure's order.", "The formation energy is relative to hcp Y (ferromagnetic in r²SCAN, unlike the real metal; the moments lower that metal by about 40 meV per Y atom), fcc Pt and fcc Au."], "structure": {"cell": {"a": 5.683, "b": 4.557, "c": 7.541, "beta": 109.91}, "sites": [["Y", "2e", 0.2174, 0.25, 0.4346], ["Y", "2e", 0.2317, 0.25, 0.9269], ["Pt", "2e", 0.671, 0.25, 0.2927], ["Au", "2e", 0.679, 0.25, 0.7928]], "relaxed_in": "r²SCAN", "before_relaxation": {"source": "a calculated one from the Alexandria database", "space_group": "P2_1/m", "cell": {"a": 5.7, "b": 4.606, "c": 7.56, "beta": 109.79}, "sites": [["Y", "2e", 0.2166, 0.25, 0.4345], ["Y", "2e", 0.232, 0.25, 0.9268], ["Pt", "2e", 0.6713, 0.25, 0.2932], ["Au", "2e", 0.6795, 0.25, 0.7925]]}}, "values": {"formation_energy_eV_per_atom": -1.16, "energy_above_hull_meV_per_atom": 0, "cohesive_energy_eV_per_atom": 5.5, "band_gap_eV": 0.0, "states_at_fermi_level_per_eV_per_atom": 0.57, "unenhanced_sommerfeld_coefficient_mJ_per_K2_per_mol_of_atoms": 1.34, "density_g_per_cm3": 10.31, "volume_Å3_per_atom": 22.95, "magnetic_order": "none", "formation_energy_with_spin_orbit_eV_per_atom": -1.167, "band_gap_with_spin_orbit_eV": 0.0, "states_at_fermi_level_with_spin_orbit_per_eV_per_atom": 0.52, "dimensions_of_bonding": 3, "is_polar": false, "nearest_neighbours_Å": {"Y–Pt": 2.92, "Pt–Au": 2.95, "Y–Au": 2.95}, "neighbours": {"Y1": "4 Pt (1 at 2.92, 2 at 2.99 and 1 at 3.11 Å), 3 Au (2 at 3.03 and 1 at 3.06 Å) and 8 Y at 3.69 to 3.86 Å", "Y2": "4 Au (1 at 2.95, 2 at 3.03 and 1 at 3.04 Å), 3 Pt (2 at 2.98 and 1 at 3.03 Å) and 8 Y at 3.66 to 3.91 Å", "Pt": "7 Y at 2.92 to 3.11 Å and 2 Au at 2.95 Å", "Au": "2 Pt at 2.95 Å and 7 Y at 2.95 to 3.06 Å"}, "lowest_mixture_of_other_formulas": [{"formula": "Y4PtAu3", "space_group": "Pmm2", "share_of_atoms": 0.667, "formation_energy_eV_per_atom": -1.057, "structure_is_from": "Alexandria"}, {"formula": "YPt", "space_group": "Pnma", "share_of_atoms": 0.333, "formation_energy_eV_per_atom": -1.351, "structure_is_from": "the Materials Project"}], "energy_above_that_mixture_meV_per_atom": -5}, "notes_on_the_results": {"notes": ["Learned potentials relaxed some other structures of this formula and put them higher, and DFT didn't calculate them, so one may still be lower. The nearest are in space groups Pmc2_1 and Fm-3m, and are estimated to lie about 5 and 60 meV per atom higher.", "The relaxed crystal is itself among the listed phases, one from Alexandria.", "No lower state came from starting with parallel or opposed spins."]}, "run_times": {"relaxation_and_ground_state": ["The learned potential PET-MAD, first guess at the structure, which DFT may not use (8 atoms): 8 s on 4 vCPUs (AMD EPYC).", "r²SCAN single point, 3 runs (8 atoms): from 11 s (200 k-points, light settings) to 12 s (60 k-points, spin-polarised) on 4 vCPUs (AMD EPYC), summing to 34 s.", "r²SCAN single point, 9 runs: from 7 s (8 atoms, 200 k-points, spin-polarised, light settings) to 15 s (16 atoms, 100 k-points, spin-polarised, light settings) on 16 vCPUs (AMD EPYC), summing to 94 s.", "r²SCAN relaxation, 2 runs (8 atoms, 5 steps): 12 s (210 k-points) and 18 s (490 k-points) on 16 vCPUs (AMD EPYC).", "r²SCAN single point with band energies (8 atoms, 240 k-points, bands at 327 k-points): 11 s on 16 vCPUs (AMD EPYC).", "r²SCAN single point with density of states (8 atoms, 96 k-points, 768-point k-mesh for the density of states): 13 s on 16 vCPUs (AMD EPYC).", "r²SCAN+SOC single point with density of states (8 atoms, 96 k-points, 768-point k-mesh for the density of states): 34 s on 16 vCPUs (AMD EPYC).", "Together these used 51 vCPU-minutes."]}}